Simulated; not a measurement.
{"formula": "Mn2V4O9", "space_group": "C2/c", "property": "band gap", "method": {"name": "HSE06, without phonons or spin–orbit coupling", "program": "dft", "known_error": "In our tests HSE06 and r²SCAN disagreed on which magnets are half-metals, as on Co₂MnSi and Co₂FeSi, and we have no test of one spin's gap against measurement."}, "notes": ["HSE06 exaggerates a metal's splitting of the spins, and can make a half-metal of one that really has no such gap, or no moments.", "The calculation keeps the crystal's symmetry, so it could miss a gap that needs orbitals or charges to order, or atoms to pair.", "The remaining notes are on the crystal's structure and ground state.", "r²SCAN+U can choose the wrong magnetic order, or give one to a crystal that really has none."], "caution": "The crystal's structure or ground state is in some doubt; see the notes after the results.", "structure": {"cell": {"a": 8.816, "b": 5.084, "c": 13.843, "beta": 90.31}, "sites": [["Mn", "8f", 0.0015, 0.0052, 0.3553], ["V", "8f", 0.1638, 0.4921, 0.6867], ["V", "8f", 0.1648, 0.4949, 0.9826], ["O", "4e", 0, 0.3211, 0.25], ["O", "8f", 0.0062, 0.3616, 0.5817], ["O", "8f", 0.1633, 0.1646, 0.7476], ["O", "8f", 0.176, 0.2122, 0.0817], ["O", "8f", 0.1922, 0.1598, 0.4202]], "relaxed_in": "r²SCAN+U (U = 1.7 eV on Mn and 1 eV on V)", "starting_structure": "a calculated one from the Alexandria database"}, "values": {"band_gap_eV": 0.0, "gap_of_one_spin_eV": 5.16, "sizes_of_the_largest_moments_within_atomic_spheres_μB": {"Mn": 4.04, "V": 1.38}}, "ground_state": {"method": "r²SCAN+U", "program": "dft", "energy_above_hull_meV_per_atom": 49, "band_gap_eV": 0.0, "magnetic_order": "ferromagnetic"}, "notes_on_the_results": {"notes": ["It is a half-metal in HSE06: the minority spin has a gap of 5.16 eV, with the Fermi level about 3.5 eV above the gap's lower edge.", "In r²SCAN+U it is a half-metal too.", "The remaining notes are on the crystal's structure and ground state.", "The crystal comes out as a metal with its U, which suits insulators: a U favours moments, and an order of charges or orbitals that would open a gap can be missed."]}, "run_times": {"this_property": ["HSE06 single point with band energies (30 atoms, 54 k-points, bands at 11 k-points, spin-polarised): 3.1 min on 16 vCPUs (AMD EPYC).", "HSE06 single point with band energies (30 atoms, 54 k-points, bands at 11 k-points, spin-polarised): 2.0 min on 32 vCPUs (AMD EPYC).", "PBEsol+U single point, 2 runs (30 atoms, 9 k-points, spin-polarised): 10 to 18 s each on 4 vCPUs (Intel Xeon).", "PBEsol+U search for the lowest filling of the orbitals (30 atoms, 9 k-points, spin-polarised, light settings): 4.4 min on 4 vCPUs (Intel Xeon).", "Together these used 2.2 vCPU-hours."]}}